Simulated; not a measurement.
{"formula": "BaNiPdSb2", "space_group": "I-4m2", "property": "relaxed structure and formation energy", "method": {"name": "r²SCAN", "program": "dft", "known_error": "On compounds other than oxides and halides in our tests, it missed measured formation enthalpies by 0.06 eV per atom and volumes by 1.6% on average. Its competing phases and elements may have used any of our builds. Put on one zero, their energies agreed within 0.13 meV per atom in nine of ten, but about one magnetic run in fifty ended in another state."}, "notes": ["A learned potential took the relaxation's first steps, and DFT finished it. No distortion of lower symmetry was looked for, except any that an order of spins or orbitals brings, so the crystal may be unstable against one.", "The values with spin–orbit coupling rest on a further run, with no atom moved. All the others leave it out.", "The hull is built from a list of measured and predicted phases of these elements, in the same method. Most of those were relaxed by a learned potential and then loosely by DFT, which in a few left the potential's cell as it was.", "In our tests the cohesive energies of 22 transition metals missed by 0.4 eV per atom on average, and a compound carries its elements' errors in proportion.", "The states at the Fermi level are averaged over about 0.1 eV.", "Our list of phases has no other structure of this formula, so none was compared."], "values": {"formation_energy_eV_per_atom": -0.69, "energy_above_hull_meV_per_atom": 44, "cohesive_energy_eV_per_atom": 3.87, "band_gap_eV": 0.0, "states_at_fermi_level_per_eV_per_atom": 0.47, "unenhanced_sommerfeld_coefficient_mJ_per_K2_per_mol_of_atoms": 1.1, "density_g_per_cm3": 7.55, "volume_Å3_per_atom": 24.03, "magnetic_order": "none", "formation_energy_with_spin_orbit_eV_per_atom": -0.687, "band_gap_with_spin_orbit_eV": 0.0, "states_at_fermi_level_with_spin_orbit_per_eV_per_atom": 0.47, "dimensions_of_bonding": 3, "is_polar": false, "nearest_neighbours_Å": {"Ni–Sb": 2.62, "Pd–Sb": 2.62, "Ba–Ni": 3.62}, "neighbours": {"Ba": "4 Ni at 3.62 Å, 4 Pd at 3.62 Å and 8 Sb at 3.64 Å [2 more Sb at 4.00 Å]", "Ni": "4 Sb at 2.62 Å, 4 Pd at 3.29 Å and 4 Ba at 3.62 Å", "Pd": "4 Sb at 2.62 Å, 4 Ni at 3.29 Å and 4 Ba at 3.62 Å", "Sb": "2 Ni at 2.62 Å, 2 Pd at 2.62 Å, 1 Sb at 3.13 Å and 4 Ba at 3.64 Å [1 more Ba at 4.00 Å]"}, "lowest_mixture_of_other_formulas": [{"formula": "BaNi2Sb2", "space_group": "C2/m", "share_of_atoms": 0.5, "formation_energy_eV_per_atom": -0.601, "structure_is_by_analogy": true}, {"formula": "BaPd2Sb2", "space_group": "P4/nmm", "share_of_atoms": 0.5, "formation_energy_eV_per_atom": -0.866, "structure_is_from": "the Materials Project"}], "energy_above_that_mixture_meV_per_atom": 44}, "structure": {"cell": {"a": 4.647, "c": 11.127}, "sites": [["Ba", "2a", 0, 0, 0], ["Ni", "2c", 0, 0.5, 0.25], ["Pd", "2d", 0, 0.5, 0.75], ["Sb", "4e", 0, 0, 0.3591]], "relaxed_in": "r²SCAN", "before_relaxation": {"source": "a calculated one from the Alexandria database", "space_group": "I-4m2", "cell": {"a": 4.688, "c": 11.161}, "sites": [["Ba", "2a", 0, 0, 0], ["Ni", "2c", 0, 0.5, 0.25], ["Pd", "2d", 0, 0.5, 0.75], ["Sb", "4e", 0, 0, 0.3594]]}}, "notes_on_the_results": {"notes": ["The formation energy is relative to bcc Ba, ferromagnetic fcc Ni, fcc Pd (ferromagnetic in r²SCAN, unlike the real metal; the moments lower that metal by about 10 meV per Pd atom) and rhombohedral Sb.", "No lower state came from starting with parallel or opposed spins."]}, "run_times": {"relaxation_and_ground_state": ["The learned potential PET-OMat, first guess at the structure, which DFT may not use (5 atoms): 11 s on 4 vCPUs (AMD EPYC).", "r²SCAN single point, 8 runs: from 6 s (5 atoms, 256 k-points, light settings) to 20 s (10 atoms, 128 k-points, spin-polarised, light settings) on 4 vCPUs (AMD EPYC), summing to 85 s.", "r²SCAN single point (10 atoms, 128 k-points, spin-polarised, light settings): 15 s on 16 vCPUs (AMD EPYC).", "r²SCAN relaxation (5 atoms, 400 k-points, 5 steps): 18 s on 4 vCPUs (AMD EPYC).", "r²SCAN single point with band energies (5 atoms, 400 k-points, bands at 153 k-points): 17 s on 4 vCPUs (AMD EPYC).", "r²SCAN single point with density of states (5 atoms, 147 k-points, 1,176-point k-mesh for the density of states): 14 s on 4 vCPUs (AMD EPYC).", "r²SCAN+SOC single point with density of states (5 atoms, 147 k-points, 1,176-point k-mesh for the density of states): 23 s on 16 vCPUs (AMD EPYC).", "Together these used 20 vCPU-minutes."]}}